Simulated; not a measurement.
{"formula": "C14H12N6O6Zn", "space_group": "P2_1/c", "property": "refractive index and optical absorption", "method": {"name": "r²SCAN+rVV10 by independent particles, moved to HSE06's gap, without excitons, local fields, phonons or spin–orbit coupling", "program": "dft", "known_error": "In our tests on three crystals of molecules or rare-gas atoms the refractive index was 6 to 9% too high, partly because their relaxed cells are denser than the measured ones."}, "notes": ["Local fields, which are strong in a molecule or a molecular ion, would lower the index most along its bonds, and can halve the birefringence, though they hardly changed a carbonate's.", "The onsets rest on HSE06's gap, which is too narrow in such crystals, and leave out excitons, which lower a real edge and so take back much of that error, or reverse it. In our two tests, that gap lay 0.3 and 0.4 eV above the measured edge of absorption.", "Coordinates of k are in the reciprocal axes of the conventional cell.", "The remaining notes are on the crystal's structure and ground state.", "In a crystal of molecules, the gap in r²SCAN+rVV10 was typically 35 to 45% narrower than by G₀W₀ in our tests."], "values": {"refractive_index_at_long_wavelengths": 1.87, "electronic_permittivity": 3.49, "refractive_index_at_589_nm": 1.95, "refractive_index_at_589_nm_by_polarisation": {"at 4° from c": 1.77, "along b": 1.92, "nearly perpendicular to the bc plane": 2.13}, "birefringence_at_long_wavelengths": 0.31, "birefringence_at_589_nm": 0.358, "abbe_number": 12, "onset_of_direct_absorption_at_1_per_μm_eV": 3.25, "onset_above_band_gap_eV": 0.02, "onset_of_direct_absorption_at_10_per_μm_eV": 3.37, "direct_absorption_at_589_nm_per_μm": 0, "efficiency_of_an_ideal_solar_cell_0.5_μm_thick_by_direct_absorption_percent": 2.5}, "structure": {"cell": {"a": 12.736, "b": 5.283, "c": 10.57, "beta": 99.91}, "sites": [["Zn", "2a", 0, 0, 0], ["C", "4e", 0.1856, 0.2447, 0.9446], ["C", "4e", 0.1915, 0.7046, 0.157], ["C", "4e", 0.2259, 0.0465, 0.036], ["C", "4e", 0.3001, 0.6635, 0.2004], ["C", "4e", 0.3354, 0.0223, 0.0777], ["C", "4e", 0.3731, 0.6753, 0.6608], ["C", "4e", 0.4061, 0.2102, 0.0369], ["O", "4e", -0.0066, 0.2404, 0.654], ["O", "4e", 0.0828, 0.2352, 0.4062], ["O", "4e", 0.4972, 0.7251, 0.4183], ["N", "4e", 0.155, 0.6093, 0.5769], ["N", "4e", 0.251, 0.1001, 0.4007], ["N", "4e", 0.3574, 0.1252, 0.447], ["H", "4e", 0.0313, 0.2385, 0.7431], ["H", "4e", 0.0398, 0.574, 0.8663], ["H", "4e", 0.1322, 0.5837, 0.1881], ["H", "4e", 0.3257, 0.509, 0.2658], ["H", "4e", 0.4041, -0.0205, 0.4233], ["H", "4e", 0.4578, 0.6974, 0.6938]], "relaxed_in": "r²SCAN+rVV10", "starting_structure": "a measured one from the Crystallography Open Database"}, "ground_state": {"method": "r²SCAN+rVV10", "program": "dft", "energy_above_hull_meV_per_atom": 199, "magnetic_order": "none"}, "notes_on_the_results": {"notes": ["Every transition is moved up by 0.86 eV, which makes the least direct gap 3.25 eV, as in HSE06. That is also its band gap, to within 0.02 eV.", "The transition across r²SCAN+rVV10's least direct gap, at a point near k = (0, 0.43, 0), is weak: its Kane energy 2|p|²/m is 0.30 eV, as a mean over polarisations. That is summed over the 2 transitions within about 0.03 eV of the lowest. The first transition at that point whose mean Kane energy is 1 eV or more lies 1.77 eV higher.", "Some polarisation reaches 1 per μm at 3.25 eV, and at 3.37 eV all of them do, a spread of 0.12 eV. The first polarisation lies at 4° from a and the last perpendicular to the ab plane, 88° apart.", "Up to 10 eV, the mean ε₂, smoothed by 0.1 eV, has peaks of 2.8 at 3.9 eV, 5.1 at 6.1 eV and 1.7 at 8.5 eV."]}, "run_times": {"this_property": ["HSE06 single point with band energies (78 atoms, 18 k-points, bands at 7 k-points): 48 s on 32 vCPUs (Intel Xeon).", "r²SCAN+rVV10 single point with independent-particle optics (78 atoms, 30 k-points, 323 bands, k·p interpolation between the k-points): 83 s on 16 vCPUs (Intel Xeon).", "r²SCAN+rVV10 single point with independent-particle optics (78 atoms, 30 k-points, 1 k-point for the optics, 99 empty bands): 54 s on 16 vCPUs (Intel Xeon).", "Together these used 62 vCPU-minutes."]}}